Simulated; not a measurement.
{"series": "Core levels after adsorption of ethyl compounds, EtX, on bare Mo(110)", "what_changes": "the head group X", "about": "These values are gathered from the members' own records, and the series may have further members that aren't given here. A pair of members is compared in the methods that have both. The methods disagree on it if two put it in opposite orders, each by more than any stated margin, and it's otherwise too close to tell if one is within that margin. Signs are counted likewise. A percentage is null where the mean size is within the margin. Agreement between methods doesn't show that they're right.", "quantities": [{"quantity": "O 1s binding energy from the Fermi level, in eV", "methods_and_checks": ["Plane-wave PAW DFT in VASP 6.6.1, as the difference of total energies with and without a core hole, corrected on a surface for the hole's periodic images. Each functional takes the same structure, which r²SCAN+rVV10 in our DFT code relaxed, mostly from a learned potential's proposal. Each element's binding energies are tied to one measured line, so the functionals' agreement on their size shows little, and it's their changes between members that test them. The runs have a frozen core, and on our test molecules r²SCAN's 2p shifts of Al, Si, P and S were on average 6 to 7% larger than all-electron PySCF's, by up to 0.6 eV, and some metals' were off by as large a share or more. A small shift whose initial- and final-state parts nearly cancel can be off by a larger one. A member with unlike atoms of an element gives the sort that its note names. Unless the quantity names an element, that atom can be of another element from one member to the next, as the one that binds comes first. Outside metals each face has its own zero, its vacuum level, so a change of binding energy between faces includes that of their potentials, and spectra wouldn't show it as it stands. Members can differ in their site and coverage, and their own records have the known errors."], "members": [{"member": "EtOH", "note": "1s of O in EtOH, bonded to H and C, and to 2 Mo of the surface", "r²SCAN": 533.8, "RPBE": 533.74, "PBEsol": 533.82}, {"member": "EtCOOH", "note": "1s of O in EtCOOH, bonded to C, and to 3 Mo of the surface; its sort is unchecked against measurements", "r²SCAN": 531.76, "RPBE": 531.78, "PBEsol": 531.99}], "agreement": {"margin": 0.1, "all methods": {"on_each_member's_sign": {"agree": 2, "disagree": 0}, "on_each_pair's_order": {"agree": 1, "disagree": 0}}, "RPBE against r²SCAN": {"on_each_member's_sign": {"agree": 2, "disagree": 0}, "on_each_pair's_order": {"agree": 1, "disagree": 0}, "mean_difference": -0.02, "mean_absolute_difference_as_percent_of_the_mean_size": 0.0, "mean_absolute_difference_in_changes_between_members_as_percent_of_their_mean_size": 3.9}, "PBEsol against r²SCAN": {"on_each_member's_sign": {"agree": 2, "disagree": 0}, "on_each_pair's_order": {"agree": 1, "disagree": 0}, "mean_difference": 0.125, "mean_absolute_difference_as_percent_of_the_mean_size": 0.0, "mean_absolute_difference_in_changes_between_members_as_percent_of_their_mean_size": 10.3}}}, {"quantity": "shift of the named atom's line from the free molecule's, in eV", "methods_and_checks": ["Plane-wave PAW DFT in VASP 6.6.1, as the difference of total energies with and without a core hole, corrected on a surface for the hole's periodic images. Each functional takes the same structure, which r²SCAN+rVV10 in our DFT code relaxed, mostly from a learned potential's proposal. Each element's binding energies are tied to one measured line, so the functionals' agreement on their size shows little, and it's their changes between members that test them. The runs have a frozen core, and on our test molecules r²SCAN's 2p shifts of Al, Si, P and S were on average 6 to 7% larger than all-electron PySCF's, by up to 0.6 eV, and some metals' were off by as large a share or more. A small shift whose initial- and final-state parts nearly cancel can be off by a larger one. A member with unlike atoms of an element gives the sort that its note names. Unless the quantity names an element, that atom can be of another element from one member to the next, as the one that binds comes first. Outside metals each face has its own zero, its vacuum level, so a change of binding energy between faces includes that of their potentials, and spectra wouldn't show it as it stands. Members can differ in their site and coverage, and their own records have the known errors."], "members": [{"member": "EtOH", "note": "1s of O in EtOH, bonded to H and C, and to 2 Mo of the surface; counted from free EtOH's O bonded to H and C", "r²SCAN": -0.33, "RPBE": -0.54, "PBEsol": -0.27}, {"member": "EtSH", "note": "2p3/2 of S in EtSH, bonded to H and C, and to 2 Mo of the surface; counted from free EtSH's S bonded to H and C; its sort is unchecked against measurements", "r²SCAN": -0.51, "RPBE": -0.71, "PBEsol": -0.48}, {"member": "EtCOOH", "note": "1s of O in EtCOOH, bonded to C, and to 3 Mo of the surface; counted from free EtCOOH's O bonded to C; its sort is unchecked against measurements", "RPBE": -1.72, "PBEsol": -1.4}, {"member": "EtI", "note": "3d5/2 of I in EtI, bonded to C, and to 3 Mo of the surface; counted from free EtI's I bonded to C; its sort is unchecked against measurements", "r²SCAN": -1.07, "RPBE": -1.28, "PBEsol": -1.05}]}, {"quantity": "C 1s binding energy from the Fermi level, in eV", "methods_and_checks": ["Plane-wave PAW DFT in VASP 6.6.1, as the difference of total energies with and without a core hole, corrected on a surface for the hole's periodic images. Each functional takes the same structure, which r²SCAN+rVV10 in our DFT code relaxed, mostly from a learned potential's proposal. Each element's binding energies are tied to one measured line, so the functionals' agreement on their size shows little, and it's their changes between members that test them. The runs have a frozen core, and on our test molecules r²SCAN's 2p shifts of Al, Si, P and S were on average 6 to 7% larger than all-electron PySCF's, by up to 0.6 eV, and some metals' were off by as large a share or more. A small shift whose initial- and final-state parts nearly cancel can be off by a larger one. A member with unlike atoms of an element gives the sort that its note names. Unless the quantity names an element, that atom can be of another element from one member to the next, as the one that binds comes first. Outside metals each face has its own zero, its vacuum level, so a change of binding energy between faces includes that of their potentials, and spectra wouldn't show it as it stands. Members can differ in their site and coverage, and their own records have the known errors."], "members": [{"member": "EtOH", "note": "1s of C in EtOH, bonded to 2 H, O and C", "r²SCAN": 286.77, "RPBE": 286.65, "PBEsol": 286.61}, {"member": "EtSH", "note": "1s of C in EtSH, bonded to 2 H, C and S; its sort is unchecked against measurements", "r²SCAN": 285.17, "RPBE": 285.14, "PBEsol": 285.14}, {"member": "EtCOOH", "note": "1s of C in EtCOOH, bonded to 2 O and C, and to Mo of the surface; its sort is unchecked against measurements", "r²SCAN": 286.52, "RPBE": 286.49, "PBEsol": 286.64}, {"member": "EtI", "note": "1s of C in EtI, bonded to 2 H, C and I; its sort is unchecked against measurements", "r²SCAN": 283.75, "RPBE": 283.78, "PBEsol": 283.87}], "agreement": {"margin": 0.1, "all methods": {"on_each_member's_sign": {"agree": 4, "disagree": 0}, "on_each_pair's_order": {"agree": 5, "disagree": 0, "too_close_to_tell": 1}}, "RPBE against r²SCAN": {"on_each_member's_sign": {"agree": 4, "disagree": 0}, "on_each_pair's_order": {"agree": 6, "disagree": 0}, "mean_difference": -0.0375, "mean_absolute_difference_as_percent_of_the_mean_size": 0.0, "mean_absolute_difference_in_changes_between_members_as_percent_of_their_mean_size": 4.3}, "PBEsol against r²SCAN": {"on_each_member's_sign": {"agree": 4, "disagree": 0}, "on_each_pair's_order": {"agree": 5, "disagree": 0, "too_close_to_tell": 1}, "mean_difference": 0.0125, "mean_absolute_difference_as_percent_of_the_mean_size": 0.0, "mean_absolute_difference_in_changes_between_members_as_percent_of_their_mean_size": 9.5}}}, {"quantity": "shift from the substrate's own line, of a surface atom that the species has changed, in eV", "methods_and_checks": ["Plane-wave PAW DFT in VASP 6.6.1, as the difference of total energies with and without a core hole, corrected on a surface for the hole's periodic images. Each functional takes the same structure, which r²SCAN+rVV10 in our DFT code relaxed, mostly from a learned potential's proposal. Each element's binding energies are tied to one measured line, so the functionals' agreement on their size shows little, and it's their changes between members that test them. The runs have a frozen core, and on our test molecules r²SCAN's 2p shifts of Al, Si, P and S were on average 6 to 7% larger than all-electron PySCF's, by up to 0.6 eV, and some metals' were off by as large a share or more. A small shift whose initial- and final-state parts nearly cancel can be off by a larger one. A member with unlike atoms of an element gives the sort that its note names. Unless the quantity names an element, that atom can be of another element from one member to the next, as the one that binds comes first. Outside metals each face has its own zero, its vacuum level, so a change of binding energy between faces includes that of their potentials, and spectra wouldn't show it as it stands. Members can differ in their site and coverage, and their own records have the known errors."], "members": [{"member": "EtOH", "note": "3d5/2 of surface Mo bonded to 10 Mo, and to O of the species", "r²SCAN": -0.09, "RPBE": -0.12, "PBEsol": -0.1}, {"member": "EtSH", "note": "3d5/2 of surface Mo bonded to 10 Mo, and to S of the species; its sort is unchecked against measurements", "r²SCAN": -0.17, "RPBE": -0.19, "PBEsol": -0.19}, {"member": "EtCOOH", "note": "3d5/2 of surface Mo bonded to 10 Mo, and to O of the species; its sort is unchecked against measurements", "r²SCAN": -0.05, "RPBE": -0.07, "PBEsol": -0.05}, {"member": "EtI", "note": "3d5/2 of surface Mo bonded to 10 Mo, and to I of the species; its sort is unchecked against measurements", "r²SCAN": -0.17, "RPBE": -0.19, "PBEsol": -0.18}], "agreement": {"margin": 0.1, "all methods": {"on_each_member's_sign": {"agree": 2, "disagree": 0, "too_close_to_tell": 2}, "on_each_pair's_order": {"agree": 2, "disagree": 0, "too_close_to_tell": 4}}, "RPBE against r²SCAN": {"on_each_member's_sign": {"agree": 2, "disagree": 0, "too_close_to_tell": 2}, "on_each_pair's_order": {"agree": 2, "disagree": 0, "too_close_to_tell": 4}, "mean_difference": -0.0225, "mean_absolute_difference_as_percent_of_the_mean_size": 18.7, "mean_absolute_difference_in_changes_between_members_as_percent_of_their_mean_size": null}, "PBEsol against r²SCAN": {"on_each_member's_sign": {"agree": 2, "disagree": 0, "too_close_to_tell": 2}, "on_each_pair's_order": {"agree": 2, "disagree": 0, "too_close_to_tell": 4}, "mean_difference": -0.01, "mean_absolute_difference_as_percent_of_the_mean_size": 8.3, "mean_absolute_difference_in_changes_between_members_as_percent_of_their_mean_size": null}}}]}